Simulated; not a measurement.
{"title": "GeCl₄(g) → GeCl₃* + Cl*, at two bonded surface atoms (bare Si and bare Si) on otherwise H-covered Si(110)", "sort": "dissociative adsorption", "process": "epitaxy on Si from the vapour, or its doping, pretreatment or contamination", "equation": "GeCl₄(g) → GeCl₃* + Cl*", "surface": "H-covered Si(110): unreconstructed. Each dangling bond bears H, except at the reacting site. The site is two bonded surface atoms (Si and Si), which are bare. What it costs to uncover a site isn't counted. In the equation, * marks a group on the surface.", "molecules": ["germanium tetrachloride"], "series": [{"series": "dissociative adsorption, as the reaction changes (crystal: Si; face: (110); cover of the other sites: H; at two bonded surface atoms (bare Si and bare Si))", "what_changes": "the reaction", "here": "GeCl₄(g) → GeCl₃* + Cl*"}, {"series": "dissociative adsorption, as the face changes (reaction: GeCl₄(g) → GeCl₃* + Cl*; crystal: Si; cover of the other sites: H)", "what_changes": "the face", "here": "(110), at two bonded surface atoms (bare Si and bare Si)"}, {"series": "dissociative adsorption, as the crystal changes (reaction: GeCl₄(g) → GeCl₃* + Cl*; face: (110); cover of the other sites: H; site: two bonded surface atoms)", "what_changes": "the crystal", "here": "Si, at two bonded surface atoms (bare Si and bare Si)"}, {"series": "dissociative adsorption, as the site changes (reaction: GeCl₄(g) → GeCl₃* + Cl*; crystal: Si; face: (110); cover of the other sites: H)", "what_changes": "the site", "here": "at two bonded surface atoms (bare Si and bare Si)"}], "method": {"slab": "The slab has 5 atomic layers, and was built at the bulk's r²SCAN+rVV10 lattice constants. Its lowest layer is held, as is the underside's ending of H. The top's reconstruction and cover were chosen, and weren't tested against others. For this record DFT relaxed all but the 24 held atoms of the slab's 82 (Si₆₀H₂₂), in a periodic cell of 11.53 by 10.87 Å at 90° (1.25 nm²) that is 27.5 Å high.", "dft": "Plane-wave PAW DFT in our DFT code, with a cutoff of 510 eV (around which the plane waves fade out), a 2×2 mesh of k-points shifted from Γ by 0.5 and 0.5 of a step, Gaussian smearing of 0.02 eV and a dipole correction. Each gas is one molecule in a box, at the same cutoff. Structures were converged on r²SCAN+rVV10's own forces, to 0.03 eV/Å unless a doubt says otherwise, by our optimiser, in which a learned potential only chooses the next point. Each energy is then a single point with a search for lower electronic states, magnetic ones included. The values in HSE06-D3(BJ), rev-vdW-DF2 and RPBE are such single points on r²SCAN+rVV10's structures, and not those methods' own minima or saddles. RPBE has no dispersion term, so can put a state that dispersion binds, as it does a large adsorbed molecule, far too high.", "search": "Paths were searched with the potential PET-MAD (PET-MAD-S 1.6, learned from r²SCAN without spin), with D3(BJ) added. From 2 choices of reacting atoms it relaxed 112 poses with the bonds half made, tried to climb from 16 of them to saddles, and drove the bonds from 10 other starts, and found 6 paths, repeats included. 2 of the lowest paths were then tried in DFT. The record gives one that runs downhill from the gas if there is one, and otherwise the lowest, preferring those without side reactions. Each saddle has a negative curvature in DFT, and was followed down on both sides. A lower path, or another reaction altogether, may exist. Any barrier between the gas and the path's start wasn't searched for in DFT.", "clusters": "A value “on a cluster” is the slab's in HSE06-D3(BJ), plus the named method's less HSE06-D3(BJ)'s on H12Cl4GeSi6, which is cut from each structure around the reacting atoms, with H on its 10 cut bonds. A gas is its own cluster. Those runs are our DFT code's, all-electron and scalar-relativistic, with the functionals in x2c-TZVPPall with added diffuse functions, and with no counterpoise correction. CCSD(T) is on restricted Hartree–Fock orbitals, with a frozen core and frozen natural orbitals, in x2c-TZVPPall, and MP2 adds the step to x2c-QZVPPall with diffuse functions, without extrapolating. Whatever the cluster leaves out, such as most of a molecule's binding by dispersion, stays the hybrid's. As a test of the cut, the change from r²SCAN+rVV10 to HSE06-D3(BJ) in the reaction energy differs by 0.06 eV between cluster and slab, or 2% of that value.", "zero_point_terms": "They are harmonic, from the vibrations of 13 atoms at and around the reacting bonds, with all the others held. Each is for r²SCAN+rVV10's own states, and needn't suit a method whose value is between others.", "warnings": "The optimiser's points go through the program's interface for dynamics, which can warn of a trajectory's energy whenever the search jumps to an unrelated structure. A real change of electronic state at a given structure shows against its single point, and is then listed as a doubt."}, "known_errors": ["This sort of step missed our check against measurements. Against 3 measured activation energies of hydrides' and HCl's sticking on Si(001) and Ge(001), with zero-point terms added and the lowest of our mechanisms for each, r²SCAN+rVV10 was off by 0.33 eV on average (98% of their mean size), and too low in each. On the same structures the error was 0.26 eV (77%) in HSE06-D3(BJ), 0.21 eV (62%) in rev-vdW-DF2, 0.19 eV (57%) in RPBE. An apparent activation energy of sticking is only a rough measure of the saddle's energy from the gas.", "In 94 random steps of this kind, a second search with two to four times the tries found a path more than 0.1 eV lower, or one with no barrier, in 6, where barriers averaged 1.0 eV. Six slower ones hadn't ended, and neither search can find a mechanism that wasn't among its routes.", "On our structures, mostly of non-metals, VASP's single points repeated 133 of r²SCAN+rVV10's barriers to 0.008 eV on average (1% of their mean size), and 159 reaction energies to 0.012 eV (1%). A finer k-mesh moved such values by under 0.01 eV on average (under 1%), and by 0.17 eV at most.", "Energies are electronic ones, extrapolated to no smearing, with no zero-point, thermal or entropy terms and no spin–orbit coupling. They hold for this slab and coverage, and the slab's size wasn't varied for this case."], "reacting_bonds": {"site_and_mechanism": "GeCl₃ goes to a surface Si atom and Cl to the other", "bonds_to_form": ["Ge83–Si2", "Cl84–Si5"], "bonds_to_break": ["Ge83–Cl84"]}, "outcome": "One saddle was found on the path.", "values": [{"quantity": "barrier", "definition": "The energy of the saddle less that of the path's start.", "eV": {"r²SCAN+rVV10": 0.09, "CCSD(T) on a cluster": 0.23, "HSE06-D3(BJ)": 0.14, "rev-vdW-DF2": 0.05, "RPBE": 0.24, "ωB97M-V on a cluster": 0.18}, "agreement": "The slab's 3 methods with dispersion span 0.09 eV.", "zero_point_term_to_add_eV": {"r²SCAN+rVV10": 0.0}}, {"quantity": "saddle's energy from the gas", "definition": "The energy of the saddle less that of the reactants apart. It's negative where the saddle lies below the gas's level.", "eV": {"r²SCAN+rVV10": -0.29, "CCSD(T) on a cluster": -0.23, "HSE06-D3(BJ)": -0.41, "rev-vdW-DF2": -0.33, "RPBE": 0.47, "ωB97M-V on a cluster": -0.33}, "agreement": "The slab's 3 methods with dispersion agree on the sign, and span 0.12 eV, or 41% of r²SCAN+rVV10's value. RPBE, without dispersion, has the opposite sign to r²SCAN+rVV10.", "zero_point_term_to_add_eV": {"r²SCAN+rVV10": 0.01}}, {"quantity": "reverse barrier", "definition": "The energy of the saddle less that of the path's end.", "eV": {"r²SCAN+rVV10": 2.7, "CCSD(T) on a cluster": 2.83, "HSE06-D3(BJ)": 2.74, "rev-vdW-DF2": 2.5, "RPBE": 2.22, "ωB97M-V on a cluster": 2.78}, "agreement": "The slab's 3 methods with dispersion span 0.24 eV, or 9% of r²SCAN+rVV10's value.", "zero_point_term_to_add_eV": {"r²SCAN+rVV10": -0.04}}, {"quantity": "largest rise", "definition": "Each method's own largest rise from one state to a later one, between the reactants and the products, among the states that it calculated. In r²SCAN+rVV10 it's from the path's start to the saddle.", "eV": {"r²SCAN+rVV10": 0.09, "CCSD(T) on a cluster": 0.23, "HSE06-D3(BJ)": 0.14, "rev-vdW-DF2": 0.05, "RPBE": 0.47, "ωB97M-V on a cluster": 0.18}, "agreement": "The slab's 3 methods with dispersion span 0.09 eV.", "zero_point_term_to_add_eV": {"r²SCAN+rVV10": 0.0}}, {"quantity": "adsorption energy", "definition": "The energy of the path's start less that of the reactants apart. It's negative where the gas binds, before it reacts. Only places near the reacting sites were searched.", "eV": {"r²SCAN+rVV10": -0.38, "CCSD(T) on a cluster": -0.46, "HSE06-D3(BJ)": -0.55, "rev-vdW-DF2": -0.39, "RPBE": 0.23, "ωB97M-V on a cluster": -0.51}, "agreement": "The slab's 3 methods with dispersion agree on the sign, and span 0.17 eV, or 45% of r²SCAN+rVV10's value. RPBE, without dispersion, has the opposite sign to r²SCAN+rVV10.", "zero_point_term_to_add_eV": {"r²SCAN+rVV10": 0.01}}, {"quantity": "reaction energy", "definition": "The energy of the path's end less that of the reactants apart. It's negative where the step releases energy. The product is the minimum in which this path ends, and may not be the lowest.", "eV": {"r²SCAN+rVV10": -2.99, "CCSD(T) on a cluster": -3.06, "HSE06-D3(BJ)": -3.16, "rev-vdW-DF2": -2.83, "RPBE": -1.75, "ωB97M-V on a cluster": -3.11}, "agreement": "The slab's 3 methods with dispersion agree on the sign, and span 0.33 eV, or 11% of r²SCAN+rVV10's value. RPBE, without dispersion, has the same sign as r²SCAN+rVV10.", "zero_point_term_to_add_eV": {"r²SCAN+rVV10": 0.05}}], "rate_constants": {"about": "log₁₀ of rates in s⁻¹ over one saddle at one site, by harmonic transition-state theory. Each takes its method's energies, and r²SCAN+rVV10's quantum vibrations of the atoms that the zero-point terms cover, with those under 50 cm⁻¹ raised to that. The spread is that of the methods with dispersion. It isn't the whole error, since tunnelling, other paths, anharmonic motion and the other atoms' entropy are left out. None is given where a barrier is too low for the theory, or from a molecule that the method binds by under 3kT. They haven't been checked against measurements, and aren't rates of growth or etching.", "tables": [{"of": "From the gas over the saddle. It's for a free site and an ideal gas at 1 Torr, and holds while adsorbed molecules mostly desorb again. None is given where they would mostly fill the site.", "rates": [{"celsius": 400, "log10_per_second": {"r²SCAN+rVV10": 3.0, "CCSD(T) on a cluster": 2.6, "HSE06-D3(BJ)": 4.0, "rev-vdW-DF2": 3.4, "RPBE": -2.7, "ωB97M-V on a cluster": 3.3}, "spread_in_decades": 1.4}, {"celsius": 600, "log10_per_second": {"r²SCAN+rVV10": 2.8, "CCSD(T) on a cluster": 2.4, "HSE06-D3(BJ)": 3.5, "rev-vdW-DF2": 3.0, "RPBE": -1.6, "ωB97M-V on a cluster": 3.0}, "spread_in_decades": 1.1}, {"celsius": 800, "log10_per_second": {"r²SCAN+rVV10": 2.6, "CCSD(T) on a cluster": 2.3, "HSE06-D3(BJ)": 3.2, "rev-vdW-DF2": 2.8, "RPBE": -0.9, "ωB97M-V on a cluster": 2.8}, "spread_in_decades": 0.9}, {"celsius": 1000, "log10_per_second": {"r²SCAN+rVV10": 2.6, "CCSD(T) on a cluster": 2.3, "HSE06-D3(BJ)": 3.1, "rev-vdW-DF2": 2.8, "RPBE": -0.4, "ωB97M-V on a cluster": 2.7}, "spread_in_decades": 0.8}]}, {"of": "From the path's start over the saddle. The molecule can desorb instead, so this doesn't rank gases by how readily they react.", "rates": [{"celsius": 400, "log10_per_second": {"r²SCAN+rVV10": 11.5, "CCSD(T) on a cluster": 10.5, "HSE06-D3(BJ)": 11.2, "rev-vdW-DF2": 11.9, "RPBE": null, "ωB97M-V on a cluster": 10.9}, "spread_in_decades": 1.4}, {"celsius": 600, "log10_per_second": {"r²SCAN+rVV10": 11.7, "CCSD(T) on a cluster": 10.9, "HSE06-D3(BJ)": 11.4, "rev-vdW-DF2": 11.9, "RPBE": null, "ωB97M-V on a cluster": 11.2}, "spread_in_decades": 1.0}, {"celsius": 800, "log10_per_second": {"r²SCAN+rVV10": 11.8, "CCSD(T) on a cluster": 11.2, "HSE06-D3(BJ)": 11.6, "rev-vdW-DF2": 12.0, "RPBE": null, "ωB97M-V on a cluster": 11.4}, "spread_in_decades": 0.8}, {"celsius": 1000, "log10_per_second": {"r²SCAN+rVV10": 11.9, "CCSD(T) on a cluster": 11.3, "HSE06-D3(BJ)": 11.7, "rev-vdW-DF2": 12.0, "RPBE": null, "ωB97M-V on a cluster": 11.5}, "spread_in_decades": 0.7}]}, {"of": "Backwards from the path's end over the saddle.", "rates": [{"celsius": 400, "log10_per_second": {"r²SCAN+rVV10": -6.9, "CCSD(T) on a cluster": -7.9, "HSE06-D3(BJ)": -7.2, "rev-vdW-DF2": -5.4, "RPBE": -3.3, "ωB97M-V on a cluster": -7.5}, "spread_in_decades": 2.5}, {"celsius": 600, "log10_per_second": {"r²SCAN+rVV10": -2.3, "CCSD(T) on a cluster": -3.1, "HSE06-D3(BJ)": -2.5, "rev-vdW-DF2": -1.1, "RPBE": 0.5, "ωB97M-V on a cluster": -2.8}, "spread_in_decades": 2.0}, {"celsius": 800, "log10_per_second": {"r²SCAN+rVV10": 0.6, "CCSD(T) on a cluster": 0.0, "HSE06-D3(BJ)": 0.4, "rev-vdW-DF2": 1.6, "RPBE": 2.9, "ωB97M-V on a cluster": 0.2}, "spread_in_decades": 1.6}, {"celsius": 1000, "log10_per_second": {"r²SCAN+rVV10": 2.6, "CCSD(T) on a cluster": 2.1, "HSE06-D3(BJ)": 2.4, "rev-vdW-DF2": 3.4, "RPBE": 4.5, "ωB97M-V on a cluster": 2.3}, "spread_in_decades": 1.3}]}]}, "states": {"about": "All of these are r²SCAN+rVV10's, unless a key names another method. An atom's number is its place in the cell, and a bonded neighbour is any atom within about 1.3 times the sum of the covalent radii, which at a saddle can be a mere contact. Energies count from the surface before the step, with any arriving gas far away. An imaginary wavenumber is from DFT's curvature along a direction that the optimiser's model gave, so its size is a lower limit. Stiff vibrations are the harmonic ones above 1300 cm⁻¹, of the atoms around the reacting bonds alone. Bader's charges are left out where their basins were doubtful, and on a slab with covalent bonds between like atoms, where their signs can mislead. Löwdin's are on another scale, and are too positive by the electrons that their orbitals miss, as their mean shows. A slab's gap and edges are those of the whole thin slab at its k-points, surface states and underside included, so they aren't the material's own. Those points omit Γ, so they can overstate even the slab's gap, and serve only to compare states. Where a molecule has no bound empty level, its LUMO is a state of its box. The dipole is the whole cell's, and is positive where its positive end is on top.", "in_order": [{"state": "the surface before the step", "is": "a minimum", "stiff_vibrations_per_cm": [2136, 2160], "bonded_neighbours_Å": {"Si2": "Si5 2.28, Si4 2.37, Si14 2.41", "Si5": "Si2 2.28, Si17 2.32, Si3 2.34"}, "loewdin_charges_e": {"Si2": -0.14, "Si5": 0.22, "mean of all atoms": 0.04}, "gap_eV": {"r²SCAN+rVV10": 1.0, "HSE06-D3(BJ)": 1.41}, "band_edges_from_the_vacuum_eV": {"r²SCAN+rVV10": {"highest_filled": -5.14, "lowest_empty": -4.15}, "HSE06-D3(BJ)": {"highest_filled": -5.35, "lowest_empty": -3.94}}, "dipole_e_Å": -0.07}, {"state": "the arriving gas", "is": "a molecule of GeCl₄", "lengths_Å": {"Ge83–Cl84": 2.11}, "bonded_neighbours_Å": {"Ge83": "Cl84 2.11, Cl85 2.11, Cl86 2.11, Cl87 2.11", "Cl84": "Ge83 2.11"}, "loewdin_charges_e": {"Ge83": 1.06, "Cl84": -0.19, "mean of all atoms": 0.06}, "homo_lumo_gap_eV": {"r²SCAN+rVV10": 5.29, "HSE06-D3(BJ)": 6.33}}, {"state": "the path's start", "is": "a minimum", "energy_eV": -0.38, "lengths_Å": {"Ge83–Si2": 4.25, "Cl84–Si5": 3.25, "Ge83–Cl84": 2.14}, "stiff_vibrations_per_cm": [2141, 2168], "bonded_neighbours_Å": {"Si2": "Si5 2.28, Si4 2.38, Si14 2.41", "Si5": "Si2 2.28, Si17 2.33, Si3 2.34", "Ge83": "Cl85 2.11, Cl87 2.11, Cl86 2.11, Cl84 2.14", "Cl84": "Ge83 2.14"}, "loewdin_charges_e": {"Si2": -0.17, "Si5": 0.22, "Ge83": 1.04, "Cl84": -0.18, "mean of all atoms": 0.04}, "gap_eV": {"r²SCAN+rVV10": 1.09, "HSE06-D3(BJ)": 1.51}, "dipole_e_Å": 0.05}, {"state": "the saddle", "is": "a saddle", "energy_eV": -0.29, "lengths_Å": {"Ge83–Si2": 3.74, "Cl84–Si5": 2.45, "Ge83–Cl84": 2.25}, "angles_deg": {"Cl84–Ge83–Si2": 69, "Ge83–Cl84–Si5": 108}, "imaginary_wavenumber_per_cm": 97, "stiff_vibrations_per_cm": [2142, 2171], "bonded_neighbours_Å": {"Si2": "Si5 2.30, Si4 2.37, Si14 2.37", "Si5": "Si2 2.30, Si3 2.35, Si17 2.35, Cl84 2.45", "Ge83": "Cl85 2.11, Cl87 2.11, Cl86 2.13, Cl84 2.25", "Cl84": "Ge83 2.25, Si5 2.45"}, "loewdin_charges_e": {"Si2": -0.22, "Si5": 0.26, "Ge83": 0.98, "Cl84": -0.08, "mean of all atoms": 0.04}, "gap_eV": {"r²SCAN+rVV10": 0.7, "HSE06-D3(BJ)": 1.14}, "dipole_e_Å": 0.12}, {"state": "the path's end", "is": "a minimum", "energy_eV": -2.99, "lengths_Å": {"Ge83–Si2": 2.46, "Cl84–Si5": 2.08, "Ge83–Cl84": 3.99}, "stiff_vibrations_per_cm": [2184, 2190], "bonded_neighbours_Å": {"Si2": "Si5 2.35, Si4 2.36, Si14 2.37, Ge83 2.46", "Si5": "Cl84 2.08, Si3 2.35, Si2 2.35, Si17 2.36", "Ge83": "Cl85 2.16, Cl86 2.16, Cl87 2.16, Si2 2.46", "Cl84": "Si5 2.08"}, "loewdin_charges_e": {"Si2": 0.01, "Si5": 0.37, "Ge83": 0.76, "Cl84": -0.22, "mean of all atoms": 0.04}, "gap_eV": {"r²SCAN+rVV10": 2.04, "HSE06-D3(BJ)": 2.47}, "dipole_e_Å": -0.53}]}, "structures": {"about": "Positions in Å of the reacting groups and the atoms that hold them, with the vacuum along +z. The slab is periodic in its plane, so two bonded atoms may be printed a cell apart. The minima and saddles are r²SCAN+rVV10's.", "the path's start": "Si2 3.75 1.15 15.19; Si3 7.65 1.33 14.81; Si4 1.96 2.67 14.86; Si5 5.56 2.34 14.48; Si14 3.89 0.06 13.05; Si17 5.74 4.11 12.98; Ge83 5.31 2.67 18.85; Cl84 6.14 3.87 17.29; Cl85 5.99 0.68 18.66; Cl86 5.97 3.47 20.69; Cl87 3.20 2.75 18.75", "the saddle": "Si2 3.79 1.16 15.13; Si3 7.70 1.33 14.81; Si4 1.98 2.68 14.85; Si5 5.64 2.43 14.62; Si14 3.85 0.04 13.04; Si17 5.76 4.11 12.98; Ge83 5.05 2.47 18.39; Cl84 5.77 3.75 16.68; Cl85 5.95 0.56 18.44; Cl86 5.86 3.60 20.00; Cl87 2.95 2.47 18.64", "the path's end": "Si2 3.84 1.37 14.92; Si3 7.72 1.35 14.87; Si4 1.92 2.73 14.90; Si5 5.79 2.68 14.86; Si14 3.85 -0.04 13.01; Si17 5.76 4.08 12.97; Ge83 3.91 0.49 17.22; Cl84 5.75 3.96 16.50; Cl85 5.80 0.91 18.19; Cl86 2.44 1.61 18.33; Cl87 3.58 -1.54 17.87"}, "run_times": ["relaxations with the learned potential PET-MAD and D3(BJ) (82 atoms): 29 s on 8 vCPUs (AMD EPYC).", "search for the step's paths with the learned potential PET-MAD and D3(BJ) (87 atoms): 3,116 s on 16 vCPUs (AMD EPYC).", "r²SCAN+rVV10 relaxation in our DFT code, with the learned potential PET-MAD choosing the steps, 2 runs (82 to 87 atoms): 39 to 83 s each on 16 vCPUs (AMD EPYC).", "r²SCAN+rVV10 single point in our DFT code, with a search for lower electronic states, 5 runs (82 to 87 atoms): 81 to 162 s each on 16 vCPUs (AMD EPYC, Intel Xeon).", "r²SCAN+rVV10 relaxation of a molecule in our DFT code, with the learned potential PET-MAD choosing the steps (5 atoms): 18 s on 8 vCPUs (AMD EPYC).", "r²SCAN+rVV10 single point of a molecule in our DFT code, with a search for lower electronic states (5 atoms): 20 s on 8 vCPUs (AMD EPYC).", "r²SCAN+rVV10 search for saddles and their ends in our DFT code, with the learned potential PET-MAD choosing the steps (87 atoms): 2,553 s on 16 vCPUs (Intel Xeon).", "rev-vdW-DF2 single point of a molecule in our DFT code, with a search for lower electronic states (5 atoms): 14 s on 8 vCPUs (AMD EPYC).", "RPBE single point of a molecule in our DFT code, with a search for lower electronic states (5 atoms): 8 s on 8 vCPUs (AMD EPYC).", "HSE06-D3(BJ) single point of a molecule in our DFT code, with a search for lower electronic states (5 atoms): 18 s on 8 vCPUs (AMD EPYC).", "rev-vdW-DF2 single point in our DFT code, with a search for lower electronic states (82 atoms): 45 s on 16 vCPUs (AMD EPYC).", "RPBE single point in our DFT code, with a search for lower electronic states (82 atoms): 38 s on 16 vCPUs (AMD EPYC).", "HSE06-D3(BJ) single point in our DFT code, with a search for lower electronic states (82 atoms): 13 s on one H200.", "rev-vdW-DF2 single points on 3 structures in our DFT code, with a search for lower electronic states (87 atoms): 168 s on 16 vCPUs (AMD EPYC).", "RPBE single points on 3 structures in our DFT code, with a search for lower electronic states (87 atoms): 253 s on 16 vCPUs (AMD EPYC).", "HSE06-D3(BJ) single points on 3 structures in our DFT code, with a search for lower electronic states (87 atoms): 56 s on one H200.", "r²SCAN+rVV10 force constants by finite differences in our DFT code, 4 runs (82 to 87 atoms): 237 to 855 s each on 16 vCPUs (AMD EPYC).", "r²SCAN+rVV10 force constants by finite differences in our DFT code (5 atoms): 67 s on 8 vCPUs (AMD EPYC).", "single points of a molecule or a capped cluster in HSE06-D3(BJ), ωB97M-V, r²SCAN+rVV10, in a triple-zeta basis, in our DFT code, 5 runs (5 to 23 atoms): 5 to 58 s each on 8 vCPUs (AMD EPYC).", "CCSD(T) of a molecule or a capped cluster in a triple-zeta basis, with MP2 in a quadruple-zeta one, in our DFT code, 2 runs (5 to 18 atoms): 20 to 57 s each on 16 vCPUs (AMD EPYC).", "CCSD(T) of a molecule or a capped cluster in a triple-zeta basis, with MP2 in a quadruple-zeta one, in our DFT code, 3 runs (23 atoms): 160 to 195 s each on 32 vCPUs (AMD EPYC)."]}